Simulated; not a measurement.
{"formula": "Rb3Ac3PuO8", "space_group": "R-3m", "property": "effective masses", "method": {"name": "r²SCAN without spin–orbit coupling or phonons, as the bare bands' conductivity masses, averaged over each edge's carriers at 300 K", "program": "The DFT code and BoltzTraP2 26.3.1"}, "notes": ["A carrier's mass is the harmonic mean over directions.", "The distance to the next band is the least at one k-point, among the states within 0.1 eV of the edge.", "The masses are averaged over magnetic domains.", "A density-of-states mass is that of one band with both spins which would hold as many carriers.", "The moments are held in their order, which a real crystal may have lost at 300 K. Another order, even of nearly the same energy, can halve or double a heavy mass.", "In reality an actinide's 5f bands are much changed by spin–orbit coupling and by correlation, which are left out, so the figures for any edge that is made of them are only a rough guide.", "Coordinates of k are in the reciprocal axes of the conventional cell.", "The remaining notes are on the crystal's structure and ground state.", "A partly filled 5f shell has several states in r²SCAN, and a calculation can end in one that is up to 0.1 eV per atom above the lowest, with another gap and another ranking of the magnetic orders.", "r²SCAN puts the filled 5f levels of plutonium too high and the empty ones too low, so the real gap may be much wider than r²SCAN's, as it was by 1.5 to 2 eV in our tests of three dioxides.", "r²SCAN can choose the wrong magnetic order, or give one to a crystal that really has none."], "caution": "Some of these results are doubtful; see the notes after them.", "values": {"electron_mass_mₑ": 9.2, "electron_masses_by_direction_mₑ": {"in the ab plane": 6.8, "along c": 30}, "electron_density_of_states_mass_mₑ": 7.4, "effective_density_of_conduction_states_at_300_K_per_cm3": 5.1e+20, "conduction_bottom_at": "zone-boundary point k = (0.5, 0, 0.5)", "distance_to_the_next_conduction_band_of_its_spin_eV": 0.05, "distance_to_the_conduction_bottom_of_the_other_spin_eV": 0.67, "hole_mass_mₑ": 4.5, "hole_masses_by_direction_mₑ": {"in the ab plane": 3.1, "along c": 43}, "hole_density_of_states_mass_mₑ": 3.9, "effective_density_of_valence_states_at_300_K_per_cm3": 1.9e+20, "valence_top_at": "Γ", "distance_to_the_next_valence_band_of_its_spin_eV": 0.02, "distance_to_the_valence_top_of_the_other_spin_eV": 1.59}, "structure": {"cell": {"a": 7.581, "c": 19.786}, "sites": [["Rb", "9d", 0.5, 0, 0.5], ["Ac", "9e", 0.5, 0, 0], ["Pu", "3a", 0, 0, 0], ["O", "6c", 0, 0, 0.2716], ["O", "18h", 0.1508, 0.8492, 0.0564]], "relaxed_in": "r²SCAN", "starting_structure": "a calculated one from the Alexandria database"}, "ground_state": {"method": "r²SCAN", "program": "dft", "energy_above_hull_meV_per_atom": 36, "magnetic_order": "ferromagnetic", "kind_of_order_is_decided_in_this_method": false}, "notes_on_the_results": {"notes": ["The gap of these bands, 1.24 eV, is well under HSE06's, 3.00, so their edges may be other states than the real ones, or have other shapes.", "The remaining notes are on the crystal's structure and ground state.", "The ground state's moments on plutonium are the spins alone, without the orbital moments that spin–orbit coupling brings. The real moments on plutonium, and their order, may be quite different, or they may vanish.", "The magnetic order is undecided, since the lowest states are too close to rank with confidence.", "The gap depends on the order: in r²SCAN and on the same k-points, another state, with opposed spins and no net moment, has a gap that is 0.11 eV wider.", "A distortion to a lower symmetry shifts atoms by up to 0.01 Å, which is averaged out in the structure that is given."], "on_the_method": {"known_error": "We have no test on magnets or on bands as narrow as its electrons' and holes', whose masses depend strongly on the functional, and whose real carriers often hop as small polarons."}}, "run_times": {"this_property": ["r²SCAN single point with band energies, 5 runs (15 atoms, 5×5×5 k-mesh, spin-polarised): from 1.9 min to 3.3 min (both of those: bands at 320 k-points) on 16 vCPUs (Intel Xeon), summing to 12 min.", "BoltzTraP2, band interpolation and Boltzmann transport (15 atoms, 5 bands, 370 irreducible k-points): 7 s on 4 vCPUs (AMD EPYC).", "Together these used 3.3 vCPU-hours."]}}